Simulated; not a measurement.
{"formula": "C2H6ClN5", "space_group": "P2_12_12_1", "property": "refractive index and optical absorption", "method": {"name": "r²SCAN+rVV10 by independent particles, moved to HSE06's gap, without excitons, local fields, phonons or spin–orbit coupling", "program": "dft", "known_error": "In our tests on three crystals of molecules or rare-gas atoms the refractive index was 6 to 9% too high, partly because their relaxed cells are denser than the measured ones."}, "notes": ["Local fields, which are strong in a molecule or a molecular ion, would lower the index most along its bonds, and can halve the birefringence.", "The onsets rest on HSE06's gap, which is too narrow in such crystals, and leave out excitons, which lower a real edge and so take back much of that error, or reverse it. In our two tests, that gap lay 0.3 and 0.4 eV above the measured edge of absorption.", "Coordinates of k are in the reciprocal axes of the conventional cell.", "The remaining notes are on the crystal's structure and ground state.", "In a crystal of molecules, the gap in r²SCAN+rVV10 was typically 35 to 45% narrower than by G₀W₀ in our tests."], "structure": {"cell": {"a": 5.527, "b": 7.613, "c": 12.926}, "sites": [["C", "4a", 0.1207, 0.0329, 0.3548], ["C", "4a", 0.1365, 0.2116, 0.3451], ["H", "4a", 0.008, 0.5232, 0.3784], ["H", "4a", 0.2056, 0.3399, 0.989], ["H", "4a", 0.1682, 0.6841, 0.6064], ["H", "4a", 0.2363, 0.9261, 0.3307], ["H", "4a", 0.2302, 0.7031, 0.8109], ["H", "4a", 0.211, 0.0258, 0.6236], ["N", "4a", 0.0641, 0.774, 0.1072], ["N", "4a", 0.0868, 0.5036, 0.0937], ["N", "4a", 0.1248, 0.9464, 0.0899], ["N", "4a", 0.1743, 0.3397, 0.0672], ["N", "4a", 0.2026, 0.6507, 0.0683], ["Cl", "4a", 0.1151, 0.3804, 0.8157]], "relaxed_in": "r²SCAN+rVV10", "starting_structure": "a measured one from the Crystallography Open Database"}, "values": {"refractive_index_at_long_wavelengths": 1.73, "electronic_permittivity": 2.98, "refractive_index_at_589_nm": 1.76, "refractive_index_at_589_nm_by_polarisation": {"along a": 1.75, "along b": 1.89, "along c": 1.63}, "birefringence_at_long_wavelengths": 0.238, "birefringence_at_589_nm": 0.262, "abbe_number": 32, "onset_of_direct_absorption_at_1_per_μm_eV": 5.14, "onset_above_band_gap_eV": 0.09, "onset_of_direct_absorption_at_10_per_μm_eV": 5.16, "direct_absorption_at_589_nm_per_μm": 0, "efficiency_of_an_ideal_solar_cell_0.5_μm_thick_by_direct_absorption_percent": 0.0}, "ground_state": {"method": "r²SCAN+rVV10", "program": "dft", "energy_above_hull_meV_per_atom": 370, "magnetic_order": "none"}, "notes_on_the_results": {"notes": ["Every transition is moved up by 1.05 eV, which makes the least direct gap 5.14 eV, as in HSE06. The band gap in HSE06 is 5.06 eV, and without phonons nothing is absorbed between the two.", "The transition across r²SCAN+rVV10's least direct gap, at a point near k = (0.38, 0, 0), is weak: its Kane energy 2|p|²/m is 0.07 eV, as a mean over polarisations (0.00 along a, 0.12 along b and 0.10 along c). The first transition at that point whose mean Kane energy is 1 eV or more lies 0.07 eV higher. But absorption is strong just above that gap, so the transition across the least direct gap doesn't describe the edge.", "The polarisations' onsets lie close together: their spread, from where one reaches 1 per μm to where all do, is 0.01 eV.", "Up to 12 eV, the mean ε₂, smoothed by 0.1 eV, has 5 peaks, of which the lowest in energy and the most prominent are 2.8 at 5.3 eV, 2.6 at 6.5 eV, 2.5 at 8.5 eV and 2.5 at 9.7 eV.", "The remaining notes are on the crystal's structure and ground state.", "Its volume ends 5% smaller than in the measured structure from which it began. The calculation leaves out thermal and zero-point expansion."]}, "run_times": {"this_property": ["HSE06 single point with band energies (56 atoms, 18 k-points, bands at 10 k-points): 88 s on 16 vCPUs (Intel Xeon).", "r²SCAN+rVV10 single point with independent-particle optics (56 atoms, 36 k-points, 18-point k-mesh for the optics, 225 bands, k·p interpolation between the k-points): 57 s on 16 vCPUs (Intel Xeon).", "r²SCAN+rVV10 single point with independent-particle optics (56 atoms, 36 k-points, 1 k-point for the optics, 84 empty bands): 48 s on 16 vCPUs (Intel Xeon).", "Together these used 51 vCPU-minutes."]}}